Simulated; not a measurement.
{"formula": "CuV2S4", "space_group": "C2/m", "property": "sound speeds, the Debye temperature, and rough estimates of the thermal conductivity", "method": {"name": "Christoffel's equation for sound, starting from the crystal as relaxed in PBE+U (U = 2.4 eV on V)", "program": "dft", "in_general": "The elastic constants, from strained cells in the ground state's own method, give the speeds and the Debye temperature. Cahill's model gives the conductivity of a glass, and Slack's formula a rough one for the crystal, with no scattering calculated and the anharmonicity guessed from Poisson's ratio. In our test on 51 measured crystals, with r²SCAN's elastic constants, Slack's was typically off by a factor of 2.6, either way. The ground state's own program gives the stresses. Our own scripts fit the elastic constants to them, and apply the published formulas."}, "values": {"longitudinal_sound_speed_of_a_polycrystal_in_km/s": null, "shear_sound_speed_of_a_polycrystal_in_km/s": null, "Debye_mean_of_the_sound_speeds_in_km/s": null, "highest_sound_speed_in_any_direction_in_km/s": null, "lowest_sound_speed_in_any_direction_in_km/s": null, "acoustic_impedance_of_a_polycrystal_in_MRayl": null, "Debye_temperature_from_the_elastic_constants_in_K": null, "least_lattice_thermal_conductivity_at_300_K_by_Cahill's_model_in_W/(m_K)": null, "lattice_thermal_conductivity_at_300_K_by_Slack's_formula_in_W/(m_K)": null}, "structure": {"cell": {"a": 12.255, "b": 7.061, "c": 7.075, "beta": 124.87}, "sites": [["Cu", "4i", 0.3744, 0, 0.6242], ["V", "2a", 0, 0, 0], ["V", "2c", 0, 0, 0.5], ["V", "4e", 0.25, 0.25, 0], ["S", "4i", 0.243, 0, 0.2323], ["S", "4i", 0.2441, 0, 0.7566], ["S", "8j", 0.0069, 0.2384, 0.7563]], "relaxed_in": "PBE+U (U = 2.4 eV on V)", "starting_structure": "a calculated one from the Materials Project"}, "notes_on_the_results": {"notes": ["Sound, from the elastic constants by the DFT code's PBE+U: not settled, since a strained cell's calculation failed."]}, "run_times": {"this_calculation": ["PBE+U relaxation in a fixed cell for the elastic constants, 6 runs (14 atoms, 9×9×9 k-mesh, spin-polarised): from 5.2 min (4 steps) to 47 min (8 steps) on 16 vCPUs, summing to 2.0 h.", "PBE+U relaxation in a fixed cell for the elastic constants, with its SCF unconverged, 4 runs (14 atoms, 9×9×9 k-mesh, spin-polarised): 6.4 to 26 min each on 16 vCPUs, summing to 59 min.", "Together these used 48 vCPU-hours."]}}